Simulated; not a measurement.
{"formula": "BaCrO4", "space_group": "Pnma", "property": "an insulator's gap by GW with its levels iterated, and r²SCAN's screening held", "method": {"name": "evGW₀, starting from the crystal as relaxed in r²SCAN", "program": "VASP 6.6.1; our DFT code", "as_run": ["evGW₀, by VASP on top of our DFT code's G₀W₀, on the structure that r²SCAN relaxed in our DFT code, without spin–orbit coupling or phonons. The levels in G are iterated, while the orbitals and the screening stay r²SCAN's."], "by_quantity": ["band gap, least direct gap: evGW₀"], "in_general": "The quasiparticle levels are put back into the Green's function until they reproduce themselves, while the orbitals and the screening stay r²SCAN's. That suits s and p semiconductors, and fails where r²SCAN's bands are poor. Spin–orbit coupling and phonons are left out. On nine simple solids it missed measured gaps, with phonons' effect removed, by 0.1 eV on average and 0.4 at worst. Those tests extrapolated the basis, where this calculation takes our DFT code's correction for it, and their errors needn't hold where compact d or f levels form a band edge. Our DFT code calculates the first step and VASP the further cycles. Our own scripts extrapolate the first step in k-points, apply our DFT code's correction for the incomplete basis, add the cycles' change, and interpolate onto denser bands."}, "notes": ["evGW₀, by VASP on top of our DFT code's G₀W₀, on the structure that r²SCAN relaxed in our DFT code, without spin–orbit coupling or phonons. The levels in G are iterated, while the orbitals and the screening stay r²SCAN's."], "caution": "Some of these results are doubtful; see the notes after them.", "structure": {"cell": {"a": 9.102, "b": 5.534, "c": 7.337}, "sites": [["Ba", "4c", 0.1836, 0.25, 0.1556], ["Cr", "4c", 0.058, 0.25, 0.6939], ["O", "4c", 0.1822, 0.25, 0.5334], ["O", "4c", 0.3907, 0.25, 0.8856], ["O", "8d", 0.0816, 0.0091, 0.8222]], "relaxed_in": "r²SCAN", "starting_structure": "a calculated one from the Materials Project"}, "values": {"band_gap_by_evGW₀_in_eV": 5.54, "least_direct_gap_by_evGW₀_in_eV": 5.57}, "notes_on_the_results": {"notes": ["Band gap by evGW₀: 5.54 eV, indirect, from the zone-boundary point k = (0.5, 0, 0.5) to Γ. The least direct gap is 5.57 eV, at Γ. Other k-points, in another valley or along a flat band, lie so near an edge in energy that whether the gap is direct is too close to tell. Here k is in the reciprocal axes of the conventional cell.", "Between the two edge states r²SCAN gives a gap of 3.24 eV, one step of GW from it gives 5.07 and evGW₀ gives 5.54.", "One step keeps only the share Z of the correction, 0.74 at the top and 0.75 at the bottom.", "Convergence: the first step is our DFT code's, extrapolated in its k-mesh, and with that program's own correction for its incomplete basis, which VASP's cycles lack. What the cycles add to it is VASP's, on 6 k-points with the screening cut off at 100 eV. The numerical error is about ±0.31 eV, its largest part from the first step. That error's share from the basis isn't measured for this crystal, but is taken as 40% of G₀W₀'s correction for it, and at least 0.25 eV, with more for the cycles.", "The compact d levels of Cr converge very slowly with the basis in GW, so where they form a band edge, the gap rests on our DFT code's correction for that basis, and may be off by a few tenths of an eV. But its accuracy isn't established for Cr, where the error may be larger."], "on_the_method": {"caveats": ["The compact d levels of Cr converge very slowly with the basis in GW, so where they form a band edge, the gap rests on our DFT code's correction for that basis, and may be off by a few tenths of an eV. But its accuracy isn't established for Cr, where the error may be larger.", "The numerical error is about ±0.31 eV, its largest part from the first step. That error's share from the basis isn't measured for this crystal, but is taken as 40% of G₀W₀'s correction for it, and at least 0.25 eV, with more for the cycles."], "uncertainty_of_the_calculation": {"band gap": "0.31 eV"}}}, "run_times": {"this_calculation": ["Our DFT code, G₀W₀@r²SCAN quasiparticle energies with their ground state (24 atoms, 8 k-points, 935 bands, 100 eV screening cutoff): 15 min on 4 vCPUs (Intel Xeon).", "Our DFT code, G₀W₀@r²SCAN quasiparticle energies with their ground state (24 atoms, 16 k-points, 935 bands, 100 eV screening cutoff): 7.8 min on 16 vCPUs (AMD EPYC).", "Our DFT code, G₀W₀@r²SCAN quasiparticle energies without the basis correction, with their ground state (24 atoms, 16 k-points, 935 bands, 100 eV screening cutoff): 2.0 min on 16 vCPUs (Intel Xeon).", "Our DFT code, G₀W₀@r²SCAN quasiparticle energies with the basis correction, with their ground state (24 atoms, 16 k-points, 601 bands, 101 eV screening cutoff): 1.8 min on 16 vCPUs (Intel Xeon).", "Our DFT code, r²SCAN single point with band energies, 2 runs (24 atoms, 24 k-points, bands at 2 k-points): 9 to 27 s each on 4 vCPUs."]}}